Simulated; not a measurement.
{"formula": "GdFe2", "space_group": "Fd-3m", "property": "relaxed structure and ground state", "method": {"name": "BLYP", "program": "dft", "in_general": "The crystal is relaxed with density functional theory in a plane-wave PAW code, using BLYP, a GGA functional, with spin. DFT starts from a learned potential's guess (PET-MAD or PET-OMat) where that lies near the starting structure, and from the starting structure too where the guess goes far. A few collinear magnetic orders are tried wherever a moment survives, and the relaxation keeps the starting symmetry unless such an order lowers it. All this is at 0 K, for perfectly ordered crystals, without zero-point energy, spin–orbit coupling, a Hubbard U or long-range dispersion forces."}, "structure": {"origin_choice": 2, "cell": {"a": 7.41}, "sites": [["Gd", "8a", 0.125, 0.125, 0.125], ["Fe", "16d", 0.5, 0.5, 0.5]], "relaxed_in": "BLYP", "starting_structure": "a calculated one from the Materials Project", "before_relaxation": {"space_group": "Fd-3m", "origin_choice": 2, "cell": {"a": 7.38}, "sites": [["Gd", "8a", 0.125, 0.125, 0.125], ["Fe", "16d", 0.5, 0.5, 0.5]]}}, "values": {"volume_Å3_per_atom": 16.95, "density_g_per_cm3": 8.78, "formation_energy_eV_per_atom": -0.1, "band_gap_eV": 0.0, "magnetic_order": "ferrimagnetic", "net_spin_moment_μB_per_formula_unit": 3.46, "largest_atomic_spin_moment_μB": 7.28}, "notes_on_the_results": {"notes": ["Relaxed GdFe₂: space group Fd-3m, 6 atoms in the primitive cell, 16.95 Å³ per atom, 8.78 g/cm³", "Neighbours: Gd has 12 Fe at 3.07 Å and 4 Gd at 3.21 Å. Fe has 6 Fe at 2.62 Å and 6 Gd at 3.07 Å [icosahedron].", "Formation energy: −0.100 eV per atom, from hcp Gd (space group P6_3/mmc, antiferromagnetic in BLYP, unlike the real metal) and ferromagnetic bcc Fe (space group Im-3m).", "Magnetism: ferrimagnetic, with a net moment of 3.46 μB per formula unit (μ₀M = 0.793 T). Spins are parallel out to 2.62 Å, and opposed in all of the Fe–Gd pairs at 3.07 Å and in none of the Gd–Gd pairs at 3.21 Å. The moments within atomic spheres, whose radii are about 0.4 of each atom's shortest bond and so grow with it, are Gd 7.28, Fe −2.13 μB.", "This is the lowest state found from 18 collinear starts. On the structure relaxed from parallel spins, rougher runs with fewer k-points give the states these energies in meV per Gd or Fe atom, by the share of pairs that are opposed: this order (none of Fe–Fe at 2.62 Å, none of Gd–Gd at 3.21 Å and all of Fe–Gd at 3.07 Å), −73; none of Fe–Fe at 2.62 Å, all of Gd–Gd at 3.21 Å and half of Fe–Gd at 3.07 Å, −35; 1/4 of Fe–Fe at 2.62 Å, 3/4 of Gd–Gd at 3.21 Å and 5/8 of Fe–Gd at 3.07 Å, −0.8; parallel, 0. With the full k-points, and relaxed only where that promised a gain, this state lies 74 meV per Gd or Fe atom below parallel spins. Relaxing this order promised next to no gain, so its structure is the one to which the parallel start relaxed. The list leaves out further states, from +22 up.", "Band gap (BLYP): none, so it is a metal. The density of states at the Fermi level, averaged over about 0.1 eV, is 1.38 per eV per atom. Its spin polarisation is 40%, in favour of the majority spin."]}, "run_times": {"this_calculation": ["BLYP single point, 20 runs (spin-polarised): from 5 s (6 atoms, 7×7×7 k-mesh, light settings) to 32 s (12 atoms, 216 k-points, light settings) on 4 vCPUs (AMD EPYC), summing to 4.0 min.", "BLYP single point, 2 runs (12 atoms, spin-polarised): 17 s (216 k-points, light settings) and 24 s (480 k-points) on 16 vCPUs (Intel Xeon).", "BLYP relaxation, 2 runs (6 atoms, spin-polarised): 8 s (7×7×7 k-mesh, 4 steps) and 17 s (432 k-points, 6 steps) on 4 vCPUs (AMD EPYC).", "BLYP relaxation (12 atoms, 245 k-points, spin-polarised, 7 steps): 22 s on 16 vCPUs (AMD EPYC).", "BLYP single point, 3 runs (6 atoms, 7×7×7 k-mesh, spin-polarised, light settings): 31 s to 1.7 min each on 4 vCPUs (AMD EPYC), summing to 3.2 min.", "BLYP single point (12 atoms, 216 k-points, spin-polarised, light settings): 29 s on 16 vCPUs (AMD EPYC).", "BLYP single point with band energies (6 atoms, 1,024 k-points, bands at 83 k-points, spin-polarised): 11 s on 4 vCPUs (AMD EPYC).", "Together these used 56 vCPU-minutes."]}}